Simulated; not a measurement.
{"formula": "Mn3Ga2Al2", "space_group": "C2/m", "property": "magnetic ground state among collinear orders", "method": {"name": "r²SCAN", "program": "dft", "known_error": "On metals of V to Ni other than oxides and halides in our tests, it told rightly whether a magnet has a net moment or is an antiferromagnet in 82 of 96, made strong magnets' net moments 14% too large on average, and gave moments to 13 of 22 that have no magnetic order. Its competing phases and elements may have used one too. Put on one zero, their energies agreed within 0.13 meV per atom in nine of ten, but about one magnetic run in fifty ended in another state."}, "notes": ["The moments are spins alone, and a site's is that within a sphere whose radius is about 0.4 of its atom's shortest bond.", "A label such as Mn1 counts that element's sites, in the structure's order.", "r²SCAN can give a metal moments that are too large, or that the real one lacks, and can choose the wrong order.", "r²SCAN's large moments on Mn made several metals' volumes over 5% too large in our tests."], "caution": "Some of these results are doubtful; see the notes after them.", "values": {"magnetic_order": "antiferromagnetic", "kind_of_order_is_decided_in_this_method": true, "net_moment_μB_per_formula_unit": 0.0, "site_moments_μB": {"Mn1": [3.21, -3.21], "Mn2": [3.25, -3.25], "Al": [0.07, -0.07]}, "list_of_orders": [{"order": "the ground state's order (spins opposed in none of the Mn1–Mn2 pairs at 2.74 Å, none of the Mn2–Mn2 pairs at 2.75 Å and all of the Mn1–Mn2 pairs at 3.71 Å)", "energy_meV_per_magnetic_atom": -72}, {"order": "spins opposed in all of the Mn1–Mn2 pairs at 2.74 Å, none of the Mn2–Mn2 pairs at 2.75 Å and none of the Mn1–Mn2 pairs at 3.71 Å", "energy_meV_per_magnetic_atom": -15.3}, {"order": "spins opposed in none of the Mn1–Mn2 pairs at 2.74 Å, all of the Mn2–Mn2 pairs at 2.75 Å and all of the Mn1–Mn2 pairs at 3.71 Å", "energy_meV_per_magnetic_atom": -13.2}, {"order": "parallel spins", "energy_meV_per_magnetic_atom": 0}]}, "structure": {"cell": {"a": 8.371, "b": 3.798, "c": 6.344, "beta": 101.2}, "sites": [["Mn", "2a", 0, 0, 0], ["Mn", "4i", 0.4227, 0, 0.2854], ["Ga", "4i", 0.2897, 0, 0.8614], ["Al", "4i", 0.1366, 0, 0.4236]], "relaxed_in": "r²SCAN", "starting_structure": "a calculated one from the Alexandria database"}, "ground_state": {"method": "r²SCAN", "program": "dft", "energy_above_hull_meV_per_atom": 37}, "notes_on_the_results": {"notes": ["By their coarse meshes of k-points, the list's energies can be several meV off.", "Spins are parallel out to 2.79 Å, and opposed in all of the Mn1–Mn2 pairs at 3.65 Å and in none of the Mn1–Mn1 pairs at 3.80 Å.", "This is the lowest state found from 14 collinear starts. The list's distances and energies, per Mn, are from rougher runs with fewer k-points, on the structure relaxed from parallel spins. With the two compared states relaxed and with the full k-points, this state lies 84 meV per Mn below parallel spins. The list leaves out further states, from +9.2 up."]}}